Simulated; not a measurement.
{"formula": "TlBr", "space_group": "Cmcm", "property": "dielectric response", "method": {"name": "r²SCAN perturbation theory for the field, and r²SCAN+rVV10 finite displacements for the vibrations, at 0 K", "program": "dft", "known_error": "In our tests against measurements, in r²SCAN, electronic permittivities of main-group and closed-shell compounds were typically 4% too high (65 crystals), and static ones under 20 were 4% off (85, mostly measured at room temperature)."}, "notes": ["The indices and the reflectance, at normal incidence, hold well below the gap and above the vibrations, and the polarisability is by Clausius and Mossotti's relation. A single permittivity is a mean over directions, and the single index and the reflectance follow from the mean electronic permittivity. The principal indices are listed lowest first, and the birefringence is their spread.", "Tensors have x along a and y in the plane of a and b, and a Born tensor is that of the atom at its site's listed position, with a row for each direction of the field.", "The listed frequencies are harmonic, at Γ and transverse, with each degenerate set given once. Stability away from Γ wasn't calculated.", "The values leave out spin–orbit coupling.", "The remaining notes are on the crystal's structure and ground state.", "A real form can lie above another if it is made at high pressure or temperature. DFT can also misrank two forms, as r²SCAN puts rutile above anatase, and hcp Co above bcc.", "Without spin–orbit coupling, the gap in r²SCAN+rVV10 of a halide of Tl or Pb is typically about 10% too narrow.", "With spin–orbit coupling a gap in r²SCAN+rVV10 is usually too narrow, so it needn't be nearer the real one than the gap without."], "values": {"static_permittivity": 19.5, "electronic_permittivity": 5.37, "ionic_permittivity": 14.1, "refractive_index": 2.32, "principal_refractive_indices": [2.242, 2.326, 2.385], "birefringence": 0.144, "reflectance_below_the_gap": 0.158, "electronic_polarisability_Å3_per_formula_unit": 9.26, "static_permittivity_tensor": [[16.9, 0, 0], [0, 17.9, 0], [0, 0, 23.7]], "electronic_permittivity_tensor": [[5.02, 0, 0], [0, 5.41, 0], [0, 0, 5.69]], "born_charges_e": [{"site": "Tl", "mean": 2.04, "tensor": [[1.87, 0, 0], [0, 2.05, 0], [0, 0, 2.18]]}, {"site": "Br", "mean": -2.04, "tensor": [[-1.87, 0, 0], [0, -2.05, 0], [0, 0, -2.18]]}], "infrared_active_frequencies_cm-1": [59, 62, 66], "permittivity_that_each_adds": [5.99, 3.96, 4.17], "other_optical_frequencies_cm-1": [24, 36, 46, 71, 74, 83], "highest_polar_longitudinal_frequency_cm-1": 121}, "measured": ["Measured on TlBr (Pm-3m): electronic permittivity 5.64 (2 K).", "Measured on TlBr (cubic, Pm-3m): electronic permittivity 5.34.", "Measured on TlBr (CsCl type, Pm-3m): electronic permittivity 5.41.", "Measured on TlBr (Pm-3m): refractive index 2.418 (at 589 nm).", "Measured on TlBr (Pm-3m): refractive index 2.35 (at 750 nm).", "Measured on TlBr (B2, Pm-3m): static permittivity 30 (at 0.5 to 1 MHz).", "Measured on TlBr (cubic, Pm-3m): static permittivity 29.8 (298 K).", "Measured on TlBr (BCC, Pm-3m): static permittivity 29.8 (300 K).", "Measured on TlBr (Pm-3m): zone-centre LO phonon 101 cm⁻¹ (infrared reflectivity oscillator fit)."], "structure": {"cell": {"a": 4.31, "b": 12.223, "c": 4.963}, "sites": [["Tl", "4c", 0, 0.1081, 0.25], ["Br", "4c", 0, 0.3628, 0.25]], "relaxed_in": "r²SCAN+rVV10", "starting_structure": "a calculated one from the Materials Project"}, "ground_state": {"method": "r²SCAN+rVV10", "program": "dft", "energy_above_hull_meV_per_atom": 9, "magnetic_order": "none"}, "notes_on_the_results": {"notes": ["Light that passes straight through the layers has indices of 2.242 and 2.385, which differ by 0.144.", "For a field straight across the layers the static permittivity is 17.9. Of the 14.1 that the ions add to the mean permittivity, 5.99 comes from the vibration at 59 cm⁻¹ (kinetic energy 72% Br and 28% Tl), 4.17 from that at 66 cm⁻¹ (72% Br and 28% Tl) and 3.96 from that at 62 cm⁻¹ (72% Br and 28% Tl). The polar vibrations' mean frequency, weighted by what each adds and taken over inverse squares, is 62 cm⁻¹.", "The lowest optical vibration's kinetic energy is 93% Tl, and the highest one's 77% Br and 23% Tl.", "The structure's symmetry forbids piezoelectricity.", "The remaining notes are on the crystal's structure and ground state.", "The crystal lies 9 meV per atom above another structure of this formula, a measured one (COD 9008825) in space group Pm-3m."]}, "run_times": {"this_property": ["r²SCAN+rVV10 finite-difference Γ-point phonons with their ground state (4 atoms, 120 k-points): 19 s on 16 vCPUs (Intel Xeon).", "r²SCAN DFPT permittivity and Born charges with their ground state (4 atoms, 120 k-points, further k-points of its own for the field's response): 32 s on 4 vCPUs (AMD EPYC).", "Together these used 7.2 vCPU-minutes."]}}